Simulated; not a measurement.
{"formula": "Ba2MgWO6", "space_group": "Fm-3m", "property": "point defect", "of": {"defect": "Ba vacancy"}, "method": {"name": "HSE06 supercell at one k-point, with the atoms held where r²SCAN left them after a search in PBEsol, and corrected for its size", "program": "VASP 6.6.1, with our DFT code for the band gap and the permittivities, and pydefect 0.10.1 for the correction", "known_error": "This sort of defect wasn't checked systematically, but donors' levels deeper than 0.1 eV were 0.3 eV from measured ones on average, and anion vacancies' 0.5 eV; it binds localised holes less deeply than our study in r²SCAN, by up to 2 eV in the widest gaps."}, "notes": ["At a charge of 0 or above, the vacancy's holes can bond the anions around it in many ways. So further starting structures brought those anions together, or moved one towards the empty site. The most promising new structures, if any, were also relaxed in r²SCAN, and count where it finds them clearly lower. A still lower one isn't ruled out.", "Only the nearest neighbours are listed, so longer bonds may be left out.", "In such a compound of W, HSE06's gap may be too wide as well as too narrow, and the levels' depths err with it.", "The remaining notes are on the crystal's structure and ground state.", "In a wide-gap oxide of Ti, V, Nb, Ta, Mo or W, the gap in r²SCAN is typically 0 to 15% below the measured edge of absorption, by our tests."], "caution": "Some of these results are doubtful; see the notes after them.", "structure": {"cell": {"a": 8.113}, "sites": [["Ba", "8c", 0.25, 0.25, 0.25], ["Mg", "4a", 0, 0, 0], ["W", "4b", 0.5, 0.5, 0.5], ["O", "24e", 0.262, 0, 0]], "relaxed_in": "r²SCAN", "starting_structure": "a measured one from the Crystallography Open Database"}, "values": {"host_band_gap_eV": 4.32, "stable_charges": [2, -2], "further_charges_may_be_stable": true, "transition_levels": [{"charges": "+2/-2", "above_valence_band_eV": 0.89, "below_conduction_band_eV": 3.43}]}, "ground_state": {"method": "r²SCAN", "program": "our DFT code", "energy_above_hull_meV_per_atom": 0, "magnetic_order": "none"}, "notes_on_the_results": {"notes": ["Charges from +2 to −2 were calculated, in a supercell of 60 atoms whose images lie 9.9 Å apart. There, at one mean-value k-point, away from Γ, VASP relaxed 23 defect structures with PBEsol, and then, with r²SCAN, the best at each charge that the defect held. A relaxation stops, often at its first step in the second functional, once it is predicted to gain under 4 meV more in the first or 8 meV in the second, and that gain is counted. One that runs out of steps may have up to 50 meV left. The size correction (after Kumagai and Oba) uses a static permittivity of 21.", "VASP then ran HSE06 on five of the defect's structures and on the perfect cell, with the atoms held. Those are the states that were stable in r²SCAN or might become so, and the hybrid hasn't tested any other charge. The valence-band top is the perfect cell's highest level, moved by r²SCAN's step from its k-point to the true top, and the gap of 4.3 eV is HSE06's by our DFT code. These values leave out spin–orbit coupling, which narrows the ground state's gap by 0.03 eV.", "As the Fermi level rises through the gap, the defect's charge goes from +2 to −2. (+2/−2) lies 0.89 eV above the valence-band top and 3.43 eV below the conduction-band bottom. It takes more than one electron at once (negative U), and there the charge +1 lies 0.03 eV higher, 0 lies 0.21 eV higher and −1 lies 0.08 eV higher.", "Counting from the valence-band top, the study from r²SCAN's energies, in the same gap, has (+2/−1) at 0.72 eV; (−1/−2) at 1.07 eV. That study's energy at a charge of −1 isn't plain r²SCAN's, whose self-interaction tends to spread a carrier. The trapped hole's energy is taken from its orbital, as calculated in the same structure without that carrier.", "At a charge of −2, its 12 nearest O (at first 2.87 Å away) move about 0.05 Å outwards. At a charge of +2, one O atom nearby moves 2.1 Å towards the site, and then has 2 O at 1.50 Å.", "At a charge of +1, HSE06 leaves a force of 2.1 eV/Å, net of any in the perfect cell, on an atom of a localised state that misses being stable by 0.03 eV, so that state might gain up to some tenths of an eV by relaxing. With self-interaction taken out, the study in r²SCAN traps a hole 1.07 eV from the valence-band top, at a charge of −1. Methods can differ by half an eV or more on such a carrier, even on one structure.", "The study in r²SCAN has these doubts, which the hybrid hasn't tested. With the Fermi level at the valence-band top, Mg on Ba's site and a distant vacancy of Mg together cost 1.2 eV less, so there this vacancy may turn into such a pair."]}, "run_times": {"this_property": ["Our DFT code, HSE06 single point (10 atoms, 4×4×4 k-mesh): 11 s on 16 vCPUs (AMD EPYC).", "Our DFT code, r²SCAN single point with band energies (10 atoms, 5×5×5 k-mesh, bands at 4 k-points): 7 s on 4 vCPUs (Intel Xeon Platinum 8488C).", "Our DFT code, r²SCAN DFPT Γ-point phonons, permittivity and Born charges with their ground state (10 atoms, 4×4×4 k-mesh, further k-points of its own for the field's response): 27 s on 4 vCPUs (AMD EPYC).", "pydefect, finite-size charge corrections, 27 runs: 2 to 4 s each on 4 vCPUs, summing to 72 s.", "Its runs, timed or not, include those on the perfect crystal, and the semilocal search for the defect's structures."]}}